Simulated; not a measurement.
{"formula": "Ba2Sr6Au", "space_group": "Fm-3m", "property": "electric field gradients and quadrupole couplings", "method": {"name": "r²SCAN", "program": "dft", "known_error": "These runs use the DFT code's usual PAW data, as the ground state did."}, "notes": ["The gradients are for atoms at rest. Vzz is the tensor's principal value of largest size. A coupling is the size of eQVzz/h, for the isotope's tabulated quadrupole moment Q (Stone, IAEA, INDC(NDS)-0833, 2021).", "Spin–orbit coupling is left out, which can move the gradients at and beside Au. In our tests it moved some heavy elements' by next to nothing, and Bi's in Bi₂Se₃ by over half.", "The gradients are those of the magnetic state, whose order, uneven filling of the orbitals or slight distortion can give a site a gradient or an asymmetry that the structure's symmetry forbids. Where it makes a site's atoms differ, the largest is given. An NQR line leaves out the hyperfine field of that order, which would split it.", "The remaining notes are on the crystal's structure and ground state.", "r²SCAN can give a metal moments that are too large, or that the real one lacks, and can choose the wrong order."], "structure": {"cell": {"a": 12.507}, "sites": [["Ba", "8c", 0.25, 0.25, 0.25], ["Sr", "24e", 0.2488, 0, 0], ["Au", "4a", 0, 0, 0]], "relaxed_in": "r²SCAN", "starting_structure": "a calculated one from the Alexandria database"}, "values": {"sites": {"Ba": {"Vzz_1e21_V_per_m2": 0.0}, "Sr": {"Vzz_1e21_V_per_m2": -4.22, "asymmetry": 0.23, "Vzz_axis": "along ⟨100⟩ (towards a neighbouring Au)", "isotope": "87Sr", "quadrupole_coupling_size_MHz": 31.1, "highest_NQR_line_MHz": 5.16}, "Au": {"Vzz_1e21_V_per_m2": 0.0}}}, "ground_state": {"method": "r²SCAN", "program": "dft", "energy_above_hull_meV_per_atom": null, "magnetic_order": "ferromagnetic"}, "notes_on_the_results": {"notes": ["The remaining notes are on the crystal's structure and ground state.", "We don't give the energy above the hull, which is in doubt."]}, "run_times": {"this_property": ["r²SCAN single point with electric field gradients (9 atoms, 1,024 k-points, spin-polarised): 9.0 min on 4 vCPUs (Intel Xeon).", "r²SCAN single point with electric field gradients on a coarser k-mesh as a check, 2 runs (9 atoms, 432 k-points, spin-polarised): 5.5 to 8.0 min each on 4 vCPUs (Intel Xeon).", "Together these used 90 vCPU-minutes."]}}